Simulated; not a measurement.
{"formula": "MgHf5Pd6", "space_group": "Immm", "property": "relaxed structure and formation energy", "method": {"name": "r²SCAN", "program": "dft", "known_error": "On alloys and other crystals with few anions or none in our tests, it missed measured formation enthalpies by 0.05 eV per atom and volumes by 1.5% on average. Its competing phases and elements may have used any of our builds. Put on one zero, their energies agreed within 0.13 meV per atom in nine of ten, but about one magnetic run in fifty ended in another state."}, "notes": ["A learned potential took the relaxation's first steps, and DFT finished it. No distortion of lower symmetry was looked for, except any that an order of spins or orbitals brings, so the crystal may be unstable against one.", "The values with spin–orbit coupling rest on a further run, with no atom moved. All the others leave it out.", "The hull is built from a list of measured and predicted phases of these elements, in the same method. Most of those were relaxed by a learned potential and then loosely by DFT, which in a few left the potential's cell as it was.", "In our tests the cohesive energies of 22 transition metals missed by 0.4 eV per atom on average, and a compound carries its elements' errors in proportion.", "The states at the Fermi level are averaged over about 0.1 eV.", "A label such as Hf1 counts that element's sites, in the structure's order.", "The formation energy is relative to hcp Mg, hcp Hf and fcc Pd (ferromagnetic in r²SCAN, unlike the real metal; the moments lower that metal by about 10 meV per Pd atom).", "Our list of phases has no other structure of this formula, so none was compared."], "values": {"formation_energy_eV_per_atom": -0.633, "energy_above_hull_meV_per_atom": 59, "cohesive_energy_eV_per_atom": 5.48, "band_gap_eV": 0.0, "states_at_fermi_level_per_eV_per_atom": 0.7, "unenhanced_sommerfeld_coefficient_mJ_per_K2_per_mol_of_atoms": 1.65, "density_g_per_cm3": 11.91, "volume_Å3_per_atom": 18.08, "magnetic_order": "none", "formation_energy_with_spin_orbit_eV_per_atom": -0.637, "band_gap_with_spin_orbit_eV": 0.0, "states_at_fermi_level_with_spin_orbit_per_eV_per_atom": 0.66, "dimensions_of_bonding": 3, "is_polar": false, "nearest_neighbours_Å": {"Hf–Pd": 2.78, "Mg–Pd": 2.93}, "neighbours": {"Mg": "8 Pd (4 at 2.93 and 4 at 3.07 Å) and 6 Hf (4 at 3.22 and 2 at 3.31 Å)", "Hf1": "8 Pd (4 at 2.78 and 4 at 2.98 Å), 4 Hf at 3.31 Å and 2 Mg at 3.31 Å", "Hf2": "8 Pd (2 at 2.78 and 6 at 2.81 Å) and 6 Hf (2 at 3.31, 2 at 3.32 and 2 at 3.39 Å)", "Hf3": "8 Pd (2 at 2.78, 2 at 2.85 and 4 at 2.92 Å), 2 Mg at 3.22 Å and 4 Hf (2 at 3.32 and 2 at 3.39 Å)", "Pd1": "6 Hf (2 at 2.78, 2 at 2.81 and 2 at 2.85 Å), 2 Mg at 2.93 Å and 1 Pd at 3.06 Å", "Pd2": "7 Hf at 2.78 to 2.98 Å, 3 Pd (2 at 3.06 and 1 at 3.14 Å) and 1 Mg at 3.07 Å"}, "lowest_mixture_of_other_formulas": [{"formula": "HfPd", "space_group": "Cmcm", "share_of_atoms": 0.75, "formation_energy_eV_per_atom": -0.684, "structure_is_from": "the Materials Project"}, {"formula": "Mg2HfPd3", "space_group": "Cmmm", "share_of_atoms": 0.25, "formation_energy_eV_per_atom": -0.72, "structure_is_by_analogy": true}], "energy_above_that_mixture_meV_per_atom": 59}, "structure": {"cell": {"a": 4.646, "b": 6.626, "c": 14.093}, "sites": [["Mg", "2a", 0, 0, 0], ["Hf", "2d", 0.5, 0, 0.5], ["Hf", "4i", 0, 0, 0.3331], ["Hf", "4j", 0.5, 0, 0.1579], ["Pd", "4h", 0, 0.2308, 0.5], ["Pd", "8l", 0, 0.263, 0.1794]], "relaxed_in": "r²SCAN", "before_relaxation": {"source": "a calculated one from the Alexandria database", "space_group": "Immm", "cell": {"a": 4.67, "b": 6.608, "c": 14.173}, "sites": [["Mg", "2a", 0, 0, 0], ["Hf", "2d", 0.5, 0, 0.5], ["Hf", "4i", 0, 0, 0.3348], ["Hf", "4j", 0.5, 0, 0.1608], ["Pd", "4h", 0, 0.2422, 0.5], ["Pd", "8l", 0, 0.2591, 0.1764]]}}, "notes_on_the_results": {"notes": ["No lower state came from starting with parallel or opposed spins."]}, "run_times": {"relaxation_and_ground_state": ["The learned potential PET-MAD, first guess at the structure, which DFT may not use (12 atoms): 12 s on 4 vCPUs (AMD EPYC).", "r²SCAN single point, 10 runs (12 atoms): from 11 s (144 k-points, light settings) to 42 s (144 k-points, spin-polarised, light settings) on 4 vCPUs (Intel Xeon), summing to 5.0 min.", "r²SCAN single point (12 atoms, 432 k-points): 18 s on 16 vCPUs (Intel Xeon).", "r²SCAN relaxation, 2 runs (12 atoms): 24 s (200 k-points, 7 steps) and 36 s (432 k-points, 6 steps) on 16 vCPUs (Intel Xeon).", "r²SCAN single point with band energies (12 atoms, 192 k-points, bands at 175 k-points): 24 s on 16 vCPUs (Intel Xeon).", "r²SCAN single point with density of states (12 atoms, 135 k-points, 1,080-point k-mesh for the density of states): 18 s on 16 vCPUs (Intel Xeon).", "r²SCAN+SOC single point with density of states (12 atoms, 135 k-points, 1,080-point k-mesh for the density of states): 66 s on 16 vCPUs (Intel Xeon).", "Together these used 71 vCPU-minutes."]}}